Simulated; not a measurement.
{"formula": "CaPdGa2Ge", "space_group": "Imm2", "property": "relaxed structure and formation energy", "method": {"name": "r²SCAN", "program": "dft", "known_error": "On alloys and other crystals with few anions or none in our tests, it missed measured formation enthalpies by 0.05 eV per atom and volumes by 1.5% on average. Its competing phases and elements may have used any of our builds. Put on one zero, their energies agreed within 0.13 meV per atom in nine of ten, but about one magnetic run in fifty ended in another state."}, "notes": ["A learned potential took the relaxation's first steps, and DFT finished it. No distortion of lower symmetry was looked for, except any that an order of spins or orbitals brings, so the crystal may be unstable against one.", "The hull is built from a list of measured and predicted phases of these elements, in the same method. Most of those were relaxed by a learned potential and then loosely by DFT, which in a few left the potential's cell as it was.", "In our tests the cohesive energies of 22 transition metals missed by 0.4 eV per atom on average, and a compound carries its elements' errors in proportion.", "The states at the Fermi level are averaged over about 0.1 eV.", "A label such as Ga1 counts that element's sites, in the structure's order."], "values": {"formation_energy_eV_per_atom": -0.605, "energy_above_hull_meV_per_atom": 33, "cohesive_energy_eV_per_atom": 3.75, "band_gap_eV": 0.0, "states_at_fermi_level_per_eV_per_atom": 0.29, "unenhanced_sommerfeld_coefficient_mJ_per_K2_per_mol_of_atoms": 0.69, "density_g_per_cm3": 6.33, "volume_Å3_per_atom": 18.81, "magnetic_order": "none", "dimensions_of_bonding": 3, "is_polar": true, "nearest_neighbours_Å": {"Ga–Ge": 2.47, "Pd–Ga": 2.54, "Ca–Ge": 3.18}, "neighbours": {"Ca": "4 Ge at 3.18 Å, 8 Ga (4 at 3.21, 2 at 3.39 and 2 at 3.45 Å) and 4 Pd (2 at 3.34 and 2 at 3.49 Å)", "Pd": "6 Ga (2 at 2.54 and 4 at 2.95 Å), 2 Ge at 2.56 Å and 4 Ca (2 at 3.34 and 2 at 3.49 Å) [distorted cuboctahedron]", "Ga1": "1 Ge at 2.47 Å, 2 Pd at 2.54 Å, 2 Ga at 2.55 Å and 4 Ca at 3.21 Å", "Ga2": "2 Ge at 2.55 Å, 2 Ga at 2.55 Å, 4 Pd at 2.95 Å and 4 Ca (2 at 3.39 and 2 at 3.45 Å)", "Ge": "3 Ga (1 at 2.47 and 2 at 2.55 Å), 2 Pd at 2.56 Å and 4 Ca at 3.18 Å"}, "lowest_mixture_of_other_formulas": [{"formula": "CaGaGe", "space_group": "P6_3/mmc", "share_of_atoms": 0.6, "formation_energy_eV_per_atom": -0.619, "structure_is_from": "the Materials Project"}, {"formula": "PdGa", "space_group": "P2_13", "share_of_atoms": 0.4, "formation_energy_eV_per_atom": -0.656, "structure_is_from": "the Materials Project"}], "energy_above_that_mixture_meV_per_atom": 28}, "structure": {"cell": {"a": 4.1, "b": 4.235, "c": 10.832}, "sites": [["Ca", "2a", 0, 0, 0], ["Pd", "2b", 0, 0.5, 0.256], ["Ga", "2a", 0, 0, 0.6173], ["Ga", "2b", 0, 0.5, 0.7488], ["Ge", "2a", 0, 0, 0.389]], "relaxed_in": "r²SCAN", "before_relaxation": {"source": "a calculated one from the Alexandria database", "space_group": "Imm2", "cell": {"a": 4.123, "b": 4.282, "c": 10.973}, "sites": [["Ca", "2a", 0, 0, 0], ["Pd", "2b", 0, 0.5, 0.2571], ["Ga", "2a", 0, 0, 0.6174], ["Ga", "2b", 0, 0.5, 0.7488], ["Ge", "2a", 0, 0, 0.3898]]}}, "notes_on_the_results": {"notes": ["The formation energy is relative to fcc Ca, fcc Pd (ferromagnetic in r²SCAN, unlike the real metal; the moments lower that metal by about 10 meV per Pd atom), α-Ga and diamond Ge.", "The crystal lies 33 meV per atom above another structure of this formula, one from OQMD in space group I4mm. That structure has a formation energy of −0.639 eV per atom and 19.1 Å³ per atom, and is listed with 5 atoms in its primitive cell. On its own mesh of k-points, that structure's gap is zero in r²SCAN.", "No lower state came from starting with parallel or opposed spins."]}, "run_times": {"relaxation_and_ground_state": ["The learned potential PET-MAD, first guess at the structure, which DFT may not use (5 atoms): 10 s on 4 vCPUs (AMD EPYC).", "r²SCAN single point, 9 runs: from 10 s (5 atoms, 432 k-points, light settings) to 25 s (10 atoms, 196 k-points, spin-polarised, light settings) on 4 vCPUs (Intel Xeon), summing to 2.3 min.", "r²SCAN single point, 3 runs (10 atoms, spin-polarised, light settings): from 8 s to 11 s (both of those: 240 k-points) on 16 vCPUs (Intel Xeon), summing to 30 s.", "r²SCAN relaxation (5 atoms, 400 k-points, 5 steps): 24 s on 4 vCPUs (Intel Xeon).", "r²SCAN relaxation (5 atoms, 864 k-points, 4 steps): 10 s on 16 vCPUs (Intel Xeon).", "r²SCAN single point with band energies (5 atoms, 480 k-points, bands at 331 k-points): 41 s on 4 vCPUs (Intel Xeon).", "Together these used 25 vCPU-minutes."]}}